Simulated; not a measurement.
{"formula": "HfAl4C4", "space_group": "P-3m1", "property": "band gap", "method": {"name": "HSE06, without phonons or spin–orbit coupling, but for the values that name the coupling", "program": "dft", "known_error": "In our tests HSE06 closed several narrow gaps, of up to 0.3 eV, and an optical one of 0.75 eV. A zero can also be false where the real crystal has a lower symmetry."}, "structure": {"cell": {"a": 3.326, "c": 21.925}, "sites": [["Hf", "2d", "1/3", "2/3", 0.0608], ["Al", "2c", 0, 0, 0.165], ["Al", "2c", 0, 0, 0.3514], ["Al", "2d", "1/3", "2/3", 0.5454], ["Al", "2d", "1/3", "2/3", 0.7321], ["C", "1a", 0, 0, 0], ["C", "1b", 0, 0, 0.5], ["C", "2c", 0, 0, 0.2531], ["C", "2d", "1/3", "2/3", 0.6328], ["C", "2d", "1/3", "2/3", 0.8768]], "relaxed_in": "r²SCAN", "starting_structure": "a calculated one from the Materials Cloud three-dimensional crystals database, as copied in the data set Massive Atomic Diversity"}, "values": {"band_gap_eV": 0.0, "band_gap_with_spin_orbit_eV": 0.0}, "ground_state": {"method": "r²SCAN", "program": "dft", "energy_above_hull_meV_per_atom": 12, "band_gap_eV": 0.0, "band_gap_with_spin_orbit_eV": 0.0, "magnetic_order": "none"}, "notes_on_the_results": {"notes": ["The valence and conduction bands overlap, by at least 0.30 eV.", "When HSE06 is made self-consistent with spin–orbit coupling, any gap is still under 0.05 eV."]}, "run_times": {"this_property": ["HSE06 single point with band energies (18 atoms, 144 k-points, bands at 1 k-point): 2.6 min on 16 vCPUs (Intel Xeon).", "HSE06+SOC single point with band energies (18 atoms, 144 k-points, bands at 1 k-point): 7.9 min on 32 vCPUs (AMD EPYC).", "Together these used 4.9 vCPU-hours."]}}